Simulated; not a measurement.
{"formula": "KCdCrCl6", "space_group": "P-31c", "property": "Bader charges", "method": {"name": "r²SCAN+U+rVV10 (U = 1 eV on Cr), with Bader's analysis of the density", "program": "our DFT code", "known_error": "In our tests on over 100 crystals, our DFT code's and VASP's mean charges of an element differed by 0.01 e in the median, and by about 0.3 e at most, in perchlorates, where our DFT code's match a calculation with all the electrons."}, "notes": ["A Bader charge is not an oxidation state: in a salt it's usually smaller, and in an alloy it also counts how the atoms share the space.", "Our own script averages the atoms' charges, and gives any maximum of the density on a bond between two like atoms of a non-metal or metalloid to those atoms.", "The remaining notes are on the crystal's structure and ground state.", "In our tests on five chlorides and bromides, the gap in r²SCAN with a U was up to 1.5 eV too narrow.", "r²SCAN+U+rVV10 can choose the wrong magnetic order, or give one to a crystal that really has none."], "values": {"mean_charges_e": {"K": 0.87, "Cd": 1.23, "Cr": 1.68, "Cl": -0.63}, "mean_basin_volumes_Å3": {"K": 21.5, "Cd": 15.9, "Cr": 9.2, "Cl": 31.7}}, "structure": {"cell": {"a": 6.506, "c": 13.22}, "sites": [["K", "2b", 0, 0, 0], ["Cd", "2c", "1/3", "2/3", 0.25], ["Cr", "2d", "2/3", "1/3", 0.25], ["Cl", "12i", 0.0302, 0.3823, 0.645]], "relaxed_in": "r²SCAN+U+rVV10 (U = 1 eV on Cr)", "starting_structure": "a calculated one from the Alexandria database"}, "ground_state": {"method": "r²SCAN+U+rVV10", "program": "our DFT code", "energy_above_hull_meV_per_atom": 26, "magnetic_order": "antiferromagnetic"}, "notes_on_the_results": {"notes": ["The basins leave out 2% of the cell, where the density is under 0.001 electrons per bohr³."]}, "run_times": {"this_property": ["Our DFT code, r²SCAN+U+rVV10 single point with Bader charges (36 atoms, 54 k-points, spin-polarised): 1.9 min on 16 vCPUs (Intel Xeon)."]}}